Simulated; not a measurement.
{"formula": "Na4ZnP6O18·6H2O", "space_group": "P-1", "property": "electric field gradients and quadrupole couplings", "method": {"name": "r²SCAN", "program": "dft", "known_error": "In our tests on 74 crystals, 83 quadrupole couplings of various elements lay typically 10% from the measured ones, and within 25% four times in five, though small ones can be far off."}, "notes": ["The gradients are for atoms at rest. Vzz is the tensor's principal value of largest size. A coupling is the size of eQVzz/h, for the isotope's tabulated quadrupole moment Q (Stone, IAEA, INDC(NDS)-0833, 2021). A site's number counts its element's sites in the structure's order.", "Our tests had no ²H. Where water or a CH₃, NH₃ or NH₄ group turns, a measured coupling is an average, and can be far smaller.", "The remaining notes are on the crystal's structure and ground state.", "The gap in r²SCAN is typically 20 to 30% too narrow, by our tests."], "caution": "Some of these results are doubtful; see the notes after them.", "structure": {"cell": {"a": 7.351, "b": 9.092, "c": 9.225, "alpha": 64.41, "beta": 74.64, "gamma": 71.93}, "sites": [["Na", "2i", 0.1475, 0.1571, 0.5933], ["Na", "2i", 0.3692, 0.7823, 0.4771], ["Zn", "1a", 0, 0, 0], ["H", "2i", 0.2583, 0.4712, 0.4968], ["H", "2i", 0.3221, 0.7908, 0.0862], ["H", "2i", 0.1947, 0.687, 1.0771], ["H", "2i", 0.2858, 0.4184, 0.3555], ["H", "2i", 0.3407, 0.8427, 0.7938], ["H", "2i", 0.5204, 0.8911, 0.6707], ["P", "2i", 0.0418, 0.5664, 0.743], ["P", "2i", 0.1486, 0.1256, 0.2136], ["P", "2i", 0.3131, 0.2413, 0.8708], ["O", "2i", 0.014, 0.7038, 0.8188], ["O", "2i", 0.0594, 0.0033, 0.2046], ["O", "2i", 0.1141, 0.6409, 0.5647], ["O", "2i", 0.1348, 0.5018, 0.2031], ["O", "2i", 0.1791, 0.1649, 0.8424], ["O", "2i", 0.2184, 0.4361, 0.8333], ["O", "2i", 0.2312, 0.0769, 0.3631], ["O", "2i", 0.2372, 0.7937, 0.0181], ["O", "2i", 0.3167, 0.1741, 0.0626], ["O", "2i", 0.3256, 0.3781, 0.462], ["O", "2i", 0.3871, 0.8879, 0.6773], ["O", "2i", 0.4829, 0.7772, 0.2104]], "relaxed_in": "r²SCAN", "starting_structure": "a measured one from the Crystallography Open Database"}, "values": {"sites": {"Na1": {"Vzz_1e21_V_per_m2": -0.49, "asymmetry": 0.97, "isotope": "23Na", "quadrupole_coupling_size_MHz": 1.24, "highest_NQR_line_MHz": 0.709}, "Na2": {"Vzz_1e21_V_per_m2": 0.55, "asymmetry": 0.63, "Vzz_axis": "at 84° to its shortest bond (to O)", "isotope": "23Na", "quadrupole_coupling_size_MHz": 1.38, "highest_NQR_line_MHz": 0.732}, "Zn": {"Vzz_1e21_V_per_m2": 1.85, "asymmetry": 0.49, "isotope": "67Zn", "quadrupole_coupling_size_MHz": 5.46, "highest_NQR_line_MHz": 1.57}, "H1": {"Vzz_1e21_V_per_m2": 3.57, "asymmetry": 0.13, "isotope": "2H", "quadrupole_coupling_size_MHz": 0.247, "highest_NQR_line_MHz": 0.193}, "H2": {"Vzz_1e21_V_per_m2": 3.27, "asymmetry": 0.11, "isotope": "2H", "quadrupole_coupling_size_MHz": 0.226, "highest_NQR_line_MHz": 0.176}, "H3": {"Vzz_1e21_V_per_m2": 3.11, "asymmetry": 0.13, "isotope": "2H", "quadrupole_coupling_size_MHz": 0.215, "highest_NQR_line_MHz": 0.168}, "H4": {"Vzz_1e21_V_per_m2": 3.48, "asymmetry": 0.12, "isotope": "2H", "quadrupole_coupling_size_MHz": 0.24, "highest_NQR_line_MHz": 0.187}, "H5": {"Vzz_1e21_V_per_m2": 3.66, "asymmetry": 0.12, "isotope": "2H", "quadrupole_coupling_size_MHz": 0.253, "highest_NQR_line_MHz": 0.197}, "H6": {"Vzz_1e21_V_per_m2": 3.71, "asymmetry": 0.12, "isotope": "2H", "quadrupole_coupling_size_MHz": 0.257, "highest_NQR_line_MHz": 0.2}, "P1": {"Vzz_1e21_V_per_m2": -7.72, "asymmetry": 0.37}, "P2": {"Vzz_1e21_V_per_m2": -7.04, "asymmetry": 0.59}, "P3": {"Vzz_1e21_V_per_m2": -8.02, "asymmetry": 0.47}, "O1": {"Vzz_1e21_V_per_m2": 12.7, "asymmetry": 0.54, "isotope": "17O", "quadrupole_coupling_size_MHz": 7.89, "highest_NQR_line_MHz": 2.25}, "O2": {"Vzz_1e21_V_per_m2": 8.59, "asymmetry": 0.43, "isotope": "17O", "quadrupole_coupling_size_MHz": 5.32, "highest_NQR_line_MHz": 1.54}, "O3": {"Vzz_1e21_V_per_m2": 7.93, "asymmetry": 0.24, "isotope": "17O", "quadrupole_coupling_size_MHz": 4.91, "highest_NQR_line_MHz": 1.46}, "O4": {"Vzz_1e21_V_per_m2": 8.18, "asymmetry": 0.29, "isotope": "17O", "quadrupole_coupling_size_MHz": 5.06, "highest_NQR_line_MHz": 1.49}, "O5": {"Vzz_1e21_V_per_m2": 8.79, "asymmetry": 0.35, "isotope": "17O", "quadrupole_coupling_size_MHz": 5.44, "highest_NQR_line_MHz": 1.59}, "O6": {"Vzz_1e21_V_per_m2": 13.6, "asymmetry": 0.41, "isotope": "17O", "quadrupole_coupling_size_MHz": 8.43, "highest_NQR_line_MHz": 2.45}, "O7": {"Vzz_1e21_V_per_m2": 7.8, "asymmetry": 0.05, "isotope": "17O", "quadrupole_coupling_size_MHz": 4.83, "highest_NQR_line_MHz": 1.45}, "O8": {"Vzz_1e21_V_per_m2": -11.8, "asymmetry": 0.78, "isotope": "17O", "quadrupole_coupling_size_MHz": 7.28, "highest_NQR_line_MHz": 2.0}, "O9": {"Vzz_1e21_V_per_m2": 13.1, "asymmetry": 0.46, "isotope": "17O", "quadrupole_coupling_size_MHz": 8.14, "highest_NQR_line_MHz": 2.35}, "O10": {"Vzz_1e21_V_per_m2": -13.4, "asymmetry": 0.79, "isotope": "17O", "quadrupole_coupling_size_MHz": 8.27, "highest_NQR_line_MHz": 2.27}, "O11": {"Vzz_1e21_V_per_m2": -13.9, "asymmetry": 0.81, "isotope": "17O", "quadrupole_coupling_size_MHz": 8.57, "highest_NQR_line_MHz": 2.34}, "O12": {"Vzz_1e21_V_per_m2": 7.85, "asymmetry": 0.28, "isotope": "17O", "quadrupole_coupling_size_MHz": 4.86, "highest_NQR_line_MHz": 1.44}}}, "ground_state": {"method": "r²SCAN", "program": "dft", "energy_above_hull_meV_per_atom": 24, "magnetic_order": "none"}, "notes_on_the_results": {"notes": ["Where the asymmetry is near 1, Vzz's sign and axis say little."]}, "run_times": {"this_property": ["r²SCAN single point with electric field gradients (47 atoms, 80 k-points): 21 s on 16 vCPUs (AMD EPYC)."]}}